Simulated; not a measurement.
{"formula": "Rh5GaSn2", "space_group": "Pbam", "property": "plasma frequency and Fermi velocity", "method": {"name": "r²SCAN", "program": "The DFT code and BoltzTraP2 26.3.1", "known_error": "In our tests on 28 metals, its plasma frequencies missed the measured ones by 13% in the median and were mostly too high, most of all in the magnets Fe and FeSn, at 1.7 and 2.6 times the measured."}, "notes": ["BoltzTraP2 interpolated the bands from 396 irreducible k-points. The sums over the Fermi surface are at 300 K, without spin–orbit coupling. The plasma frequency is Drude's, unscreened. All electrons are taken to have one mean free path λ, which isn't calculated. Correlations that make electrons heavier are left out."], "structure": {"cell": {"a": 5.475, "b": 10.527, "c": 4.218}, "sites": [["Rh", "2a", 0, 0, 0], ["Rh", "4g", 0.1213, 0.2683, 0], ["Rh", "4h", 0.1673, 0.6039, 0.5], ["Ga", "2c", 0, 0.5, 0], ["Sn", "4h", 0.1465, 0.8581, 0.5]], "relaxed_in": "r²SCAN", "starting_structure": "a calculated one from the Alexandria database"}, "values": {"plasma_frequency_eV": 2.3, "rms_fermi_velocity_1e5_m_per_s": 2.16, "resistivity_times_mean_free_path_1e-16_ohm_m2": 22.0, "lowest_plasma_frequency_eV": 2.04, "highest_plasma_frequency_eV": 2.68, "resistivity_times_mean_free_path_along_best_axis_1e-16_ohm_m2": 17.2, "resistivity_times_mean_free_path_along_worst_axis_1e-16_ohm_m2": 26.2}, "ground_state": {"method": "r²SCAN", "program": "dft", "energy_above_hull_meV_per_atom": 6, "magnetic_order": "none"}, "notes_on_the_results": {"notes": ["The plasma frequency is 2.68 eV along c, 2.13 along a and 2.04 along b, with a root mean square of 2.30. On their own k-mesh, these sums have 0.66 states per eV and atom at the Fermi level.", "The resistivity times λ is 17.2 × 10⁻¹⁶ Ω m² along c, 25.0 along b and 26.2 along a, with a harmonic mean of 22.0."]}, "run_times": {"this_property": ["r²SCAN single point with band energies, 5 runs (16 atoms, 192 k-points): from 14 s (bands at 64 k-points) to 32 s (bands at 320 k-points) on 16 vCPUs (AMD EPYC), summing to 2.0 min.", "BoltzTraP2, band interpolation and Boltzmann transport, 3 runs (16 atoms): from 4 s (8 bands, 64 irreducible k-points) to 4 s (10 bands, 396 irreducible k-points) on 4 vCPUs (AMD EPYC), summing to 12 s.", "Together these used 34 vCPU-minutes."]}}